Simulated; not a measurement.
{"formula": "Li3Ag3CuF8", "space_group": "C2/m", "property": "electric field gradients and quadrupole couplings", "method": {"name": "r²SCAN+U (U = 3 eV on Cu)", "program": "dft", "known_error": "In our tests on 74 crystals, none a known magnet or with a U, 83 quadrupole couplings lay typically 10% from the measured ones, but small ones can be far off, and in four salts with nearly degenerate d orbitals Fe's Mössbauer splittings were mostly 1.6 to 3 times too large."}, "notes": ["The gradients are for atoms at rest. Vzz is the tensor's principal value of largest size. A coupling is the size of eQVzz/h, for the isotope's tabulated quadrupole moment Q (Stone, IAEA, INDC(NDS)-0833, 2021). A site's number counts its element's sites in the structure's order.", "The gradients are those of the magnetic state, whose order, uneven filling of the orbitals or slight distortion can give a site a gradient or an asymmetry that the structure's symmetry forbids. Where it makes a site's atoms differ, the largest is given. An NQR line leaves out the hyperfine field of that order, which would split it.", "The remaining notes are on the crystal's structure and ground state.", "In our tests on five chlorides and bromides, the gap in r²SCAN with a U was up to 1.5 eV too narrow. We have tested no fluoride, whose gap may be several eV too narrow.", "r²SCAN+U can choose the wrong magnetic order, or give one to a crystal that really has none.", "Where Cu is beyond divalent, the gap and the moments can be false: r²SCAN with a U gave both to LaCuO₃, whose films are paramagnetic metals (Wang et al., arXiv:2504.07369, 2025)."], "caution": "Some of these results are doubtful; see the notes after them.", "structure": {"cell": {"a": 10.126, "b": 6, "c": 7.058, "beta": 124.35}, "sites": [["Li", "2a", 0, 0, 0], ["Li", "4e", 0.25, 0.25, 0], ["Ag", "2d", 0, 0.5, 0.5], ["Ag", "4f", 0.25, 0.25, 0.5], ["Cu", "2b", 0, 0.5, 0], ["F", "4i", 0.2419, 0, 0.1825], ["F", "4i", 0.2747, 0, 0.8183], ["F", "8j", 0.0091, 0.244, 0.8088]], "relaxed_in": "r²SCAN+U (U = 3 eV on Cu)", "starting_structure": "a calculated one from the Alexandria database"}, "values": {"sites": {"Li1": {"Vzz_1e21_V_per_m2": -0.044, "asymmetry": 0.67, "isotope": "7Li", "quadrupole_coupling_size_MHz": 0.043, "highest_NQR_line_MHz": 0.023}, "Li2": {"Vzz_1e21_V_per_m2": 0.063, "asymmetry": 0.79, "isotope": "7Li", "quadrupole_coupling_size_MHz": 0.061, "highest_NQR_line_MHz": 0.034}, "Ag1": {"Vzz_1e21_V_per_m2": -9.41, "asymmetry": 0.18}, "Ag2": {"Vzz_1e21_V_per_m2": -9.64, "asymmetry": 0.86}, "Cu": {"Vzz_1e21_V_per_m2": 27.5, "asymmetry": 0.1, "Vzz_axis": "towards a neighbouring F", "isotope": "63Cu", "quadrupole_coupling_size_MHz": 146, "highest_NQR_line_MHz": 73.2}, "F1": {"Vzz_1e21_V_per_m2": 4.24, "asymmetry": 0.16}, "F2": {"Vzz_1e21_V_per_m2": 6.11, "asymmetry": 0.33}, "F3": {"Vzz_1e21_V_per_m2": 3.24, "asymmetry": 0.81}}}, "ground_state": {"method": "r²SCAN+U", "program": "dft", "energy_above_hull_meV_per_atom": 39, "magnetic_order": "ferromagnetic", "kind_of_order_is_decided_in_this_method": false}, "notes_on_the_results": {"notes": ["By Löwdin's projections, Cu's d orbitals hold 9.17 electrons, and dxy + dx²−y² − (dxz + dyz)/2 − dz² is +0.79, with z along the axis of Vzz. These counts move charge from anions to cations, so they compare only between sites with like neighbours, and to about 0.03 electron. A positive imbalance makes Vzz more positive, but uneven p orbitals, which aren't counted, often outweigh it.", "Where the asymmetry is near 1, Vzz's sign and axis say little.", "The remaining notes are on the crystal's structure and ground state.", "The magnetic order is undecided, since the lowest states are too close to rank with confidence.", "The electrons with a U may settle in several states, and this is the lowest that a search found in this cell."]}, "run_times": {"this_property": ["r²SCAN+U single point with electric field gradients (15 atoms, 240 k-points, spin-polarised): 41 s on 16 vCPUs (Intel Xeon).", "r²SCAN+U single point (15 atoms, 240 k-points, spin-polarised): 54 s on 16 vCPUs (Intel Xeon).", "Together these used 25 vCPU-minutes."]}}